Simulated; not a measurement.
{"formula": "Ba2Ni2Cu", "space_group": "R-3m", "property": "Bader charges", "method": {"name": "r²SCAN+rVV10, with Bader's analysis of the density", "program": "our DFT code", "known_error": "In our tests on over 100 crystals, our DFT code's and VASP's mean charges of an element differed by 0.01 e in the median, and by about 0.3 e at most, in perchlorates, where our DFT code's match a calculation with all the electrons."}, "notes": ["A Bader charge is not an oxidation state: in a salt it's usually smaller, and in an alloy it also counts how the atoms share the space.", "Our own script averages the atoms' charges, and gives any maximum of the density on a bond between two like atoms of a non-metal or metalloid to those atoms.", "Electrons between the atoms, as in an electride, count as an atom's unless the density has a maximum there."], "caution": "The crystal's structure or ground state is in some doubt; see the notes after the results.", "structure": {"cell": {"a": 4.189, "c": 27.378}, "sites": [["Ba", "6c", 0, 0, 0.4236], ["Ni", "6c", 0, 0, 0.3239], ["Cu", "3a", 0, 0, 0]], "relaxed_in": "r²SCAN+rVV10", "starting_structure": "a calculated one from the Alexandria database"}, "values": {"mean_charges_e": {"Ba": 0.67, "Ni": -0.49, "Cu": -0.37}, "mean_basin_volumes_Å3": {"Ba": 44.2, "Ni": 16.5, "Cu": 17.4}}, "ground_state": {"method": "r²SCAN+rVV10", "program": "our DFT code", "energy_above_hull_meV_per_atom": 3, "magnetic_order": "none"}, "notes_on_the_results": {"notes": ["The remaining notes are on the crystal's structure and ground state.", "No moments are counted, by the atomic spheres and the net moment, but the run that gives the ground state's energy is spin-polarised, which the real crystal may not be. Its spin density's absolute value adds up to 0.13 μB per atom. Other results here may be for a state without spin."]}, "run_times": {"this_property": ["Our DFT code, r²SCAN+rVV10 single point with Bader charges (10 atoms, 392 k-points, spin-polarised): 68 s on 16 vCPUs (AMD EPYC)."]}}